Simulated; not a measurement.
{"formula": "Ba3YMnS6", "space_group": "R-3c", "property": "electric field gradients and quadrupole couplings", "method": {"name": "r²SCAN+rVV10", "program": "dft", "known_error": "In our tests on 74 crystals, none a known magnet or with a U, 83 quadrupole couplings lay typically 10% from the measured ones, but small ones can be far off, and in four salts with nearly degenerate d orbitals Fe's Mössbauer splittings were mostly 1.6 to 3 times too large."}, "notes": ["The gradients are for atoms at rest. Vzz is the tensor's principal value of largest size. A coupling is the size of eQVzz/h, for the isotope's tabulated quadrupole moment Q (Stone, IAEA, INDC(NDS)-0833, 2021).", "The gradients are those of the magnetic state, whose order, uneven filling of the orbitals or slight distortion can give a site a gradient or an asymmetry that the structure's symmetry forbids. Where it makes a site's atoms differ, the largest is given. An NQR line leaves out the hyperfine field of that order, which would split it.", "The remaining notes are on the crystal's structure and ground state.", "Without a U, r²SCAN+rVV10 can turn an insulating sulfide or selenide with moments into a metal, as r²SCAN did GaV₄S₈ in our tests, though most such metals had no gap in HSE06 either.", "r²SCAN+rVV10 can give a metal moments that are too large, or that the real one lacks, and can choose the wrong order."], "caution": "Some of these results are doubtful; see the notes after them.", "structure": {"cell": {"a": 11.977, "c": 13.544}, "sites": [["Ba", "18e", 0.379, 0, 0.25], ["Y", "6a", 0, 0, 0.25], ["Mn", "6b", 0, 0, 0], ["S", "36f", 0.0275, 0.1787, 0.3873]], "relaxed_in": "r²SCAN+rVV10", "starting_structure": "a guess, made by putting other elements into another crystal's structure, and relaxing or resizing it with learned potentials"}, "values": {"sites": {"Ba": {"Vzz_1e21_V_per_m2": 5.89, "asymmetry": 0.88, "isotope": "137Ba", "quadrupole_coupling_size_MHz": 33.6, "highest_NQR_line_MHz": 18.8}, "Y": {"Vzz_1e21_V_per_m2": -8.59, "asymmetry": 0.0}, "Mn": {"Vzz_1e21_V_per_m2": -0.53, "asymmetry": 0.0, "Vzz_axis": "along c", "isotope": "55Mn", "quadrupole_coupling_size_MHz": 4.23, "highest_NQR_line_MHz": 1.27}, "S": {"Vzz_1e21_V_per_m2": 5.66, "asymmetry": 0.14, "isotope": "33S", "quadrupole_coupling_size_MHz": 9.49, "highest_NQR_line_MHz": 4.76}}}, "ground_state": {"method": "r²SCAN+rVV10", "program": "dft", "energy_above_hull_meV_per_atom": 0, "magnetic_order": "ferromagnetic"}, "notes_on_the_results": {"notes": ["By Löwdin's projections, Mn's d orbitals hold 5.31 electrons, and dxy + dx²−y² − (dxz + dyz)/2 − dz² is 0.00, with z along the axis of Vzz. These counts move charge from anions to cations, so they compare only between sites with like neighbours, and to about 0.03 electron. A positive imbalance makes Vzz more positive, but uneven p orbitals, which aren't counted, often outweigh it.", "At Ba, Y and S, a coarser mesh of k-points may change the gradient by up to a quarter, or by 0.04 × 10²¹ V/m² where it is small.", "Where the asymmetry is near 1, Vzz's sign and axis say little.", "The remaining notes are on the crystal's structure and ground state.", "The Mn ions lie on a symmetry axis and, by a rough count from the net moment, may have their d level partly filled. Uniform strains that split it led to no clearly lower state, but no run started from a Jahn–Teller distortion that alternates from ion to ion. So r²SCAN+rVV10 could have missed a gap that needs such a distortion, or an order of the orbitals or charges.", "The ground state's Fermi level lies about 0.3 eV above a gap of about 0.7 eV, with 2 electrons between them for every 22 atoms, and about 0.3 eV below a gap of about 0.9 eV, with 2 holes between them for every 22 atoms."]}, "run_times": {"this_property": ["r²SCAN+rVV10 single point with electric field gradients, 2 runs (22 atoms, spin-polarised): 51 s (196 k-points) and 64 s (500 k-points) on 16 vCPUs (AMD EPYC).", "r²SCAN+rVV10 single point (22 atoms, 196 k-points, spin-polarised): 47 s on 16 vCPUs (AMD EPYC).", "Together these used 43 vCPU-minutes."]}}